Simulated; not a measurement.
{"formula": "SiO2", "space_group": "P3_221", "property": "a dopant's or impurity's charge states, levels and formation energy", "of": {"defect": "Li on Si's site"}, "series": ["Guests on Si's site in SiO2 (P3_221)", "Li on Si's site in different crystals"], "results": {"r²SCAN": {"method": {"name": "r²SCAN supercell at one k-point, searched from several starting structures in PBEsol, with more supplied afterwards, corrected for its size, and set against HSE06's band edges, with the energies of the states that are stable or nearly so from a larger supercell of 162 atoms", "program": "VASP 6.6.1 for the supercells and the alignment of the band edges, and our DFT code for the host's permittivities, gap in HSE06 and competing phases, with our own scripts for the search, the relaxations and the size correction", "known_error": "As it's run here, against 16 measured levels of s and p elements on a site (12 in Si or Ge), this method was 0.09 eV off on average, or 7% of the gap (34% at worst), where guessing mid-gap is 31% off. That passed our mark. It gave no value for 2 more. The tests of the method as it's run here weren't blind: the calculation, and our rules for which values count, were refined after results on those cases had been seen, though nothing was fitted to them. Localised holes have come out as much as 0.8 eV too deep, which for Zn in Ga₂O₃ was 108% of the measured depth. Formation energies were checked only for 8 interstitial 3d metals in Si, and were 0.43 eV (16%) from measured ones on average, and mostly too low.", "formation_energies": "They are VASP's, all lowered by 0.10 eV, which is our DFT code's difference from it on single points at a charge of −3, each with its own elements. That is because VASP's PAW files here are lighter."}, "values": {"host_band_gap_in_HSE06_eV": 7.79, "stable_charges": null, "transition_levels": [{"charges": "+3/+2", "above_valence_band_eV": 1.37, "below_conduction_band_eV": 6.42}, {"charges": "+2/+1", "above_valence_band_eV": null, "below_conduction_band_eV": null}, {"charges": "+1/0", "above_valence_band_eV": null, "below_conduction_band_eV": null}, {"charges": "0/-1", "above_valence_band_eV": 2.86, "below_conduction_band_eV": 4.93}, {"charges": "-1/-2", "above_valence_band_eV": null, "below_conduction_band_eV": null}, {"charges": "-2/-3", "rests_on": "the carrier's orbital in the distorted cell without it, which avoids self-interaction", "above_valence_band_eV": 5.73, "below_conduction_band_eV": 2.07, "kind": "hole localised at the defect"}], "formation_energy_with_fermi_level_at_valence_band_top_eV": {"+3": 2.35, "+2": 3.72, "+1": null, "0": 7.13, "-1": 9.99, "-2": 13.03, "-3": 18.75}, "formation_energy_with_fermi_level_in_mid_gap_eV": 5.23, "growth_for_these_energies": {"favours_the_defect": "most", "chemical_potentials_from_elements_at_0_K_eV": {"Li": -3.14, "Si": -6.86}, "in_equilibrium_with": ["O₂ gas at 1000 K and 1 bar", "solid Li₂Si₂O₅ from the Materials Project"]}, "unpaired_electrons": {"+3": 0, "+2": 1, "+1": 0, "0": 1, "-1": 0, "-2": 1, "-3": 0}, "capture_of_a_carrier": {"charge_before": 0, "captures": "electron", "zero_phonon_line_eV": 4.93, "relaxation_energy_eV": 1.75, "mean_phonon_energy_meV": 76, "huang_rhys_factor": null, "classical_barrier_to_nonradiative_capture_eV": 1.45, "emission_peak_if_radiative_eV": 3.19, "emission_width_at_300_K_eV": 0.91}}, "bader_charges": {"method": "Bader's partition of r²SCAN's density in our DFT code, on VASP's structures and spins, in units of e. They are usually much smaller than formal charges.", "by_the_cell's_charge": {"+3": {"guest": 0.91, "atom_that_it_replaces": 3.37, "nearest_neighbours": [{"element": "O", "count": 4, "mean_charge": -1.31, "in_the_perfect_crystal": -1.68}]}, "+2": {"guest": 0.9, "atom_that_it_replaces": 3.37, "nearest_neighbours": [{"element": "O", "count": 4, "mean_charge": -1.52, "in_the_perfect_crystal": -1.68}]}, "0": {"guest": 0.9, "atom_that_it_replaces": 3.37, "nearest_neighbours": [{"element": "O", "count": 4, "mean_charge": -1.28, "in_the_perfect_crystal": -1.68}]}, "−1": {"guest": 0.89, "atom_that_it_replaces": 3.37, "nearest_neighbours": [{"element": "O", "count": 3, "mean_charge": -1.38, "in_the_perfect_crystal": -1.68}]}, "−3": {"guest": 0.89, "atom_that_it_replaces": 3.37, "nearest_neighbours": [{"element": "O", "count": 4, "mean_charge": -1.64, "in_the_perfect_crystal": -1.68}]}}}, "second_code": {"method": "Our DFT code repeated the stable states in r²SCAN as single points on VASP's structures and spins, with its own PAW files and its own energies of the elements. It then searched each for a lower electronic state, with the spin free and the atoms held. The structures, the band edges, any change in a larger supercell and any hydrogen-like estimate are taken from the first calculation, so those aren't checked. For a localised carrier only the closed shell at its structure was repeated, since its energy is taken from that.", "levels_above_valence_band": {"(+3/+2)": {"VASP_eV": 1.37, "dft_eV": 1.3, "difference_as_percent_of_the_gap": -0.8}, "(0/−1)": {"VASP_eV": 2.86, "dft_eV": 2.82, "difference_as_percent_of_the_gap": -0.5}, "(−2/−3)": {"VASP_eV": 5.73, "dft_eV": 5.7, "difference_as_percent_of_the_gap": -0.4}}, "formation_energy_from_the_elements_in_mid_gap": {"VASP_eV": 9.05, "dft_eV": 8.96, "difference_as_percent": -1.1}, "search_by_charge": {"+3": "It found no state more than 0.05 eV lower.", "+2": "It found no state more than 0.05 eV lower.", "0": "It found no state more than 0.05 eV lower.", "−1": "It found no state more than 0.05 eV lower.", "−3": "It found no state more than 0.05 eV lower."}}, "g0w0": {"method": "Our DFT code ran G₀W₀ from r²SCAN, without spin–orbit coupling, on the host's own cell, with a k-mesh of 3×3×3, and on the defect's closed shells, with the supercell's 72 sites and one k-point. A closed shell's quasiparticle gives the level with the atoms held, and our own code corrects that for the cell's size, taking its charge as a point. VASP's energy of the relaxation that follows is added where an electron leaves, and subtracted where one arrives. A level that takes several electrons at once is the mean of its steps. These levels weren't converged in the cell's size or checked against measurements, and a d or f level can depend strongly on the functional from which G₀W₀ starts.", "host's_gap_eV": 9.7, "levels": {"(+3/+2)": {"r²SCAN's_level_as_percent_of_HSE06's_gap": 18, "G₀W₀'s_level_above_its_valence_band_eV": 2.42, "as_percent_of_its_gap": 25, "steps": [{"from_charge": 3, "to_charge": 2, "G₀W₀'s_level_with_the_atoms_held_eV": 6.13, "r²SCAN's_relaxation_energy_eV": 3.58, "change_in_a_larger_supercell_eV": -0.14}]}, "(0/−1)": {"r²SCAN's_level_as_percent_of_HSE06's_gap": 37, "no_value_in_G₀W₀": "A run gave no result."}}}}, "HSE06": {"method": {"name": "HSE06 supercell at one k-point, with the atoms relaxed from where r²SCAN left them after a search in PBEsol, and also from where the other hybrid did, and from its own state with a further hole, and from the structures that were supplied afterwards, and corrected for its size, with r²SCAN's changes of energy in a larger supercell of 162 atoms", "program": "Our DFT code, after the semilocal runs in VASP 6.6.1, with our own scripts for the search, the relaxations and the size correction", "known_error": "As it's run here, against 18 measured levels of s and p elements on a site (13 in Si or Ge), this method was 0.08 eV off on average, or 9% of the gap (36% at worst), and mostly too high, where guessing mid-gap is 32% off. That passed our mark. The tests of the method as it's run here weren't blind: the calculation, and our rules for which values count, were refined after results on those cases had been seen, though nothing was fitted to them. It usually binds a localised hole less deeply than the study in r²SCAN does."}, "values": {"host_band_gap_eV": 7.82, "stable_charges": null, "transition_levels": [{"charges": "+3/+2", "above_valence_band_eV": 1.62, "below_conduction_band_eV": 6.21}, {"charges": "+2/+1", "above_valence_band_eV": null, "below_conduction_band_eV": null}, {"charges": "+1/0", "above_valence_band_eV": null, "below_conduction_band_eV": null}, {"charges": "0/-1", "above_valence_band_eV": 2.73, "below_conduction_band_eV": 5.09}, {"charges": "-1/-2", "below_conduction_band_eV": 3.52}, {"charges": "-2/-3", "above_valence_band_eV": 4.61, "below_conduction_band_eV": 3.22}]}, "second_code": {"method": "For a random sample, VASP repeated this study in HSE06 with its own PAW files, from the same structures of r²SCAN's and those that were supplied, which it relaxed. It shares the host's gap, the step from the supercell's k-point to the valence-band top, the permittivity and r²SCAN's changes in a larger supercell. But for any start with a further hole, it tried only the spins that those structures had, and made no search for a lower state.", "levels_above_valence_band": {"(0/−1)": {"dft_eV": 2.73, "VASP_eV": 2.74, "difference_as_percent_of_the_gap": 0.1}, "(−1/−2)": {"difference_as_percent_of_the_gap": 0.0}, "(−2/−3)": {"dft_eV": 4.61, "VASP_eV": 4.64, "difference_as_percent_of_the_gap": 0.5}}, "differences": "The charges that come out stable in the supercell, before any doubt of them, are +3, +2, +1, 0, −1, −2, −3 in our DFT code, but +3, +1, 0, −1, −2, −3 in VASP."}}, "DD-RSH-CAM": {"method": {"name": "DD-RSH-CAM supercell at one k-point, with the atoms relaxed from where r²SCAN left them after a search in PBEsol, and also from where the other hybrid did, and from its own state with a further hole, and from the structures that were supplied afterwards, and corrected for its size, with r²SCAN's changes of energy in a larger supercell of 162 atoms", "program": "Our DFT code, after the semilocal runs in VASP 6.6.1, with our own scripts for the search, the relaxations and the size correction", "known_error": "As it's run here, against 16 measured levels of s and p elements on a site (13 in Si or Ge), this method was 0.10 eV off on average, or 10% of the gap (42% at worst), and mostly too high, where guessing mid-gap is 31% off. That passed our mark. It gave no value for 2 more. The tests of the method as it's run here weren't blind: the calculation, and our rules for which values count, were refined after results on those cases had been seen, though nothing was fitted to them. Localised holes have come out over 1 eV too deep, which for Li in MgO is over 150% of the measured depth."}, "values": {"host_band_gap_eV": 10.96, "stable_charges": null, "transition_levels": [{"charges": "+3/+2", "above_valence_band_eV": 3.32, "below_conduction_band_eV": 7.64}, {"charges": "+2/0", "above_valence_band_eV": null, "below_conduction_band_eV": null}, {"charges": "0/-1", "above_valence_band_eV": 5.1}, {"charges": "-1/-2", "above_valence_band_eV": 6.19, "below_conduction_band_eV": 4.77}, {"charges": "-2/-3", "above_valence_band_eV": 7.07, "below_conduction_band_eV": 3.89}]}, "second_code": {"method": "For a random sample, VASP repeated this study in DD-RSH-CAM with its own PAW files, from the same structures of r²SCAN's and those that were supplied, which it relaxed. It shares the host's gap, the step from the supercell's k-point to the valence-band top, the permittivity and r²SCAN's changes in a larger supercell. But for any start with a further hole, it tried only the spins that those structures had, and made no search for a lower state."}}}, "formation_energy_from_the_elements_in_mid_gap": {"about": "The guest comes from its element at 0 K, and any atom that it replaces returns to its own, so no compound limits their chemical potentials. The Fermi level is in the middle of HSE06's gap, and each method has its own lowest charge there. The elements have r²SCAN's structures and magnetic orders in each method, but for weak moments and moves worth under 0.05 eV, and any change that r²SCAN found in a larger supercell is added in each, unless the notes on HSE06 say otherwise. Unless it's noted otherwise, the r²SCAN and rev-vdW-DF2 values are VASP's, shifted by our DFT code's difference from it on single points in r²SCAN. The HSE06 value comes from the same code and supercells as its levels, with no dispersion forces. The rev-vdW-DF2 value comes from single points in VASP on r²SCAN's structures and spins, at each charge within 0.5 eV of the lowest in r²SCAN. HSE06's and rev-vdW-DF2's formation energies haven't been checked against measurements.", "r²SCAN": {"program": "VASP, shifted towards our DFT code", "charge": -2, "energy_eV": 8.96}, "HSE06": {"no_value": "It isn't settled in this method."}, "rev-vdW-DF2": {"no_value": "In r²SCAN the state in mid-gap has a localised carrier that this functional isn't expected to hold, so it wasn't run."}}, "explaining_quantities": {"about": "These are for the first supercell, and the charges that came out stable, except those whose energy is only an estimate. Each functional relaxes from the last one's structure, and stops once it's predicted to gain under 8 meV more (16 in r²SCAN, after its first step), so distances may be a few hundredths of an Å off its own minimum, or still the last one's. One k-point can split bonds that should be equal, by as much as 6% for a soft centre in a narrow gap, and so a splitting of that size doesn't show a real distortion. A guest's move off its site may be false too. Orbitals are Kohn–Sham ones at the supercell's one k-point, which misses the band edges, and count from that functional's own valence-band top with no correction for the cell's charge, so they aren't transition levels. The nearest atoms needn't all be bonded.", "host_band_edges_on_r²SCAN's_structure_with_the_mean_potentials_aligned": {"r²SCAN": {"valence_band_top_eV": 0.0, "conduction_band_bottom_eV": 6.6}, "HSE06": {"valence_band_top_eV": -0.89, "conduction_band_bottom_eV": 6.9}}, "host_static_permittivity_in_r²SCAN_principal_values": [4.4, 4.4, 4.6], "r²SCAN": {"moments_and_shares": "within VASP's atomic spheres", "nearest_atoms_of_the_replaced_atom_Å": {"O": [1.61, 1.61, 1.62, 1.62]}, "by_charge": {"+3": {"is_settled": false, "nearest_atoms_Å": {"O": [1.97, 1.99, 2.0, 2.03]}, "guest_off_its_site_Å": 2.38, "largest_move_of_a_host_atom_Å": 1.46, "the_cell's_moment_μB": 0, "highest_filled_orbital": {"eV": 0.54, "percent_on_the_guest": 1}, "lowest_empty_orbital": {"eV": 4.53, "percent_on_the_guest": 0}}, "+2": {"is_settled": false, "nearest_atoms_Å": {"O": [1.83, 1.84, 2.18, 2.19]}, "guest_off_its_site_Å": 2.15, "largest_move_of_a_host_atom_Å": 1.42, "the_cell's_moment_μB": 1, "moment_on_the_guest_μB": 0.0, "highest_filled_orbital": {"eV": 1.96, "percent_on_the_guest": 1}, "lowest_empty_orbital": {"eV": 3.13, "percent_on_the_guest": 0}}, "0": {"is_settled": false, "nearest_atoms_Å": {"O": [1.83, 1.85, 1.98, 2.1]}, "guest_off_its_site_Å": 1.52, "largest_move_of_a_host_atom_Å": 1.57, "the_cell's_moment_μB": 1, "moment_on_the_guest_μB": -0.01, "highest_filled_orbital": {"eV": 1.08, "percent_on_the_guest": 0}, "lowest_empty_orbital": {"eV": 2.28, "percent_on_the_guest": 0}}, "-1": {"is_settled": false, "nearest_atoms_Å": {"O": [1.73, 1.76, 1.88, 2.12]}, "guest_off_its_site_Å": 0.58, "largest_move_of_a_host_atom_Å": 0.9, "the_cell's_moment_μB": 0, "highest_filled_orbital": {"eV": 1.85, "percent_on_the_guest": 0}, "lowest_empty_orbital": {"eV": 4.8, "percent_on_the_guest": 0}}, "-2": {"is_settled": false, "nearest_atoms_Å": {"O": [1.82, 1.83, 1.85, 2.0]}, "guest_off_its_site_Å": 0.16, "largest_move_of_a_host_atom_Å": 0.49, "percent_of_the_trapped_carrier_on_the_guest": 0}, "-3": {"is_settled": false, "nearest_atoms_Å": {"O": [1.87, 1.87, 1.91, 1.91]}, "guest_off_its_site_Å": 0.23, "largest_move_of_a_host_atom_Å": 0.54, "the_cell's_moment_μB": 0, "highest_filled_orbital": {"eV": 2.47, "percent_on_the_guest": 0}, "lowest_empty_orbital": {"eV": 7.33, "percent_on_the_guest": 0}}}}, "HSE06": {"moments_and_shares": "Hirshfeld's and Voronoi's, in our DFT code", "nearest_atoms_of_the_replaced_atom_Å": {"O": [1.61, 1.61, 1.61, 1.61]}, "by_charge": {"+3": {"is_settled": false, "nearest_atoms_Å": {"O": [1.96, 1.97, 1.99, 2.01]}, "guest_off_its_site_Å": 2.4, "largest_move_of_a_host_atom_Å": 1.44, "the_cell's_moment_μB": 0, "highest_filled_orbital": {"eV": 0.75, "percent_on_the_guest": 1}, "lowest_empty_orbital": {"eV": 7.23, "percent_on_the_guest": 1}}, "+2": {"is_settled": false, "nearest_atoms_Å": {"O": [1.76, 1.9, 2.14, 2.28]}, "guest_off_its_site_Å": 2.09, "largest_move_of_a_host_atom_Å": 1.47, "the_cell's_moment_μB": 1, "moment_on_the_guest_μB": 0.0, "highest_filled_orbital": {"eV": 2.33, "percent_on_the_guest": 2}, "lowest_empty_orbital": {"eV": 4.72, "percent_on_the_guest": 1}}, "+1": {"is_settled": false, "nearest_atoms_Å": {"O": [1.91, 1.93, 1.98, 2.01]}, "guest_off_its_site_Å": 1.51, "largest_move_of_a_host_atom_Å": 1.27, "the_cell's_moment_μB": 2, "moment_on_the_guest_μB": 0.01, "highest_filled_orbital": {"eV": 0.25, "percent_on_the_guest": 2}, "lowest_empty_orbital": {"eV": 2.8, "percent_on_the_guest": 1}}, "0": {"is_settled": false, "nearest_atoms_Å": {"O": [1.8, 1.83, 1.99, 2.04]}, "guest_off_its_site_Å": 1.52, "largest_move_of_a_host_atom_Å": 1.38, "the_cell's_moment_μB": 1, "moment_on_the_guest_μB": 0.0, "highest_filled_orbital": {"eV": 1.52, "percent_on_the_guest": 1}, "lowest_empty_orbital": {"eV": 3.59, "percent_on_the_guest": 1}}, "-1": {"is_settled": false, "nearest_atoms_Å": {"O": [1.73, 1.75, 1.88, 2.11]}, "guest_off_its_site_Å": 0.57, "largest_move_of_a_host_atom_Å": 0.91, "the_cell's_moment_μB": 0, "highest_filled_orbital": {"eV": 1.87, "percent_on_the_guest": 1}, "lowest_empty_orbital": {"eV": 6.75, "percent_on_the_guest": 0}}, "-2": {"is_settled": false, "nearest_atoms_Å": {"O": [1.78, 1.79, 1.91, 1.93]}, "guest_off_its_site_Å": 0.43, "largest_move_of_a_host_atom_Å": 0.53, "the_cell's_moment_μB": 1, "moment_on_the_guest_μB": 0.0, "highest_filled_orbital": {"eV": 2.11, "percent_on_the_guest": 1}, "lowest_empty_orbital": {"eV": 3.62, "percent_on_the_guest": 0}}, "-3": {"is_settled": false, "nearest_atoms_Å": {"O": [1.87, 1.87, 1.9, 1.9]}, "guest_off_its_site_Å": 0.22, "largest_move_of_a_host_atom_Å": 0.54, "the_cell's_moment_μB": 0, "highest_filled_orbital": {"eV": 2.46, "percent_on_the_guest": 0}, "lowest_empty_orbital": {"eV": 8.53, "percent_on_the_guest": 0}}}}, "DD-RSH-CAM": {"moments_and_shares": "Hirshfeld's and Voronoi's, in our DFT code", "nearest_atoms_of_the_replaced_atom_Å": {"O": [1.59, 1.59, 1.59, 1.59]}, "by_charge": {"+3": {"is_settled": false, "nearest_atoms_Å": {"O": [1.93, 1.94, 1.96, 1.97]}, "guest_off_its_site_Å": 2.43, "largest_move_of_a_host_atom_Å": 1.48, "the_cell's_moment_μB": 0, "highest_filled_orbital": {"eV": 0.9, "percent_on_the_guest": 1}, "lowest_empty_orbital": {"eV": 11.52, "percent_on_the_guest": 1}}, "+2": {"is_settled": false, "nearest_atoms_Å": {"O": [1.72, 1.92, 2.1, 2.26]}, "guest_off_its_site_Å": 2.14, "largest_move_of_a_host_atom_Å": 1.49, "the_cell's_moment_μB": 1, "moment_on_the_guest_μB": -0.01, "highest_filled_orbital": {"eV": 2.77, "percent_on_the_guest": 2}, "lowest_empty_orbital": {"eV": 8.4, "percent_on_the_guest": 2}}, "0": {"is_settled": false, "nearest_atoms_Å": {"O": [1.72, 1.94, 1.97, 2.3]}, "guest_off_its_site_Å": 1.31, "largest_move_of_a_host_atom_Å": 1.28, "the_cell's_moment_μB": 1, "moment_on_the_guest_μB": 0.01, "highest_filled_orbital": {"eV": 1.91, "percent_on_the_guest": 2}, "lowest_empty_orbital": {"eV": 7.49, "percent_on_the_guest": 2}}, "-1": {"is_settled": false, "nearest_atoms_Å": {"O": [1.73, 1.73, 1.91, 1.95]}, "guest_off_its_site_Å": 0.16, "largest_move_of_a_host_atom_Å": 1.35, "the_cell's_moment_μB": 0, "highest_filled_orbital": {"eV": 2.0, "percent_on_the_guest": 2}, "lowest_empty_orbital": {"eV": 10.93, "percent_on_the_guest": 1}}, "-2": {"is_settled": false, "nearest_atoms_Å": {"O": [1.79, 1.8, 1.82, 2.05]}, "guest_off_its_site_Å": 0.39, "largest_move_of_a_host_atom_Å": 0.59, "the_cell's_moment_μB": 1, "moment_on_the_guest_μB": 0.01, "highest_filled_orbital": {"eV": 2.47, "percent_on_the_guest": 1}, "lowest_empty_orbital": {"eV": 7.91, "percent_on_the_guest": 1}}, "-3": {"is_settled": false, "nearest_atoms_Å": {"O": [1.85, 1.85, 1.88, 1.88]}, "guest_off_its_site_Å": 0.22, "largest_move_of_a_host_atom_Å": 0.55, "the_cell's_moment_μB": 0, "highest_filled_orbital": {"eV": 2.81, "percent_on_the_guest": 0}, "lowest_empty_orbital": {"eV": 11.7, "percent_on_the_guest": 0}}}}}, "structure": {"host": {"relaxed_in": "r²SCAN", "relaxed_by": "our DFT code", "cell": {"a": 4.92, "c": 5.416}, "sites": [["Si", "3a", 0.4689, 0, "2/3"], ["O", "6c", 0.1439, 0.7308, 0.5489]], "starting_structure": "a measured one from the Crystallography Open Database"}, "defect_in_r²SCAN": {"supercell_vectors_Å": [[-4.92, -8.521, 0.0], [-9.839, 0.0, 0.0], [0.0, 0.0, -10.832]], "the_16_nearest_atoms_from_the_guest_by_charge_Å": {"+3, not settled": [["O", -1.35, 0.44, -1.37], ["O", -1.44, -0.63, 1.22], ["O", 1.6, 1.05, 0.6], ["O", 1.56, -1.12, -0.66], ["Si", 2.63, -0.05, -0.04], ["O", -2.53, -0.77, 0.12], ["O", -2.6, 0.38, -0.45], ["Si", -0.98, 1.98, -1.92], ["Si", -1.0, -2.13, 1.85], ["O", 0.46, -1.78, 2.46], ["O", 0.48, 1.69, -2.55], ["O", -0.87, 2.98, -0.66], ["Si", 1.54, 2.21, 1.76], ["Si", 1.5, -2.28, -1.82], ["O", 0.49, 1.68, 2.87], ["O", -0.9, -3.18, 0.65]], "+2, not settled": [["O", -1.19, -0.58, 1.26], ["O", -1.15, 0.52, -1.34], ["O", 1.79, 1.09, 0.6], ["O", 1.78, -1.09, -0.65], ["Si", -0.78, -1.99, 1.83], ["Si", 2.82, -0.01, -0.03], ["Si", -0.77, 1.96, -1.88], ["O", -3.01, -0.66, 0.17], ["O", -3.04, 0.31, -0.54], ["O", 0.71, -1.79, 2.5], ["O", 0.71, 1.79, -2.56], ["O", -0.64, 3.09, -0.71], ["O", -0.65, -3.14, 0.68], ["Si", 1.75, 2.25, 1.75], ["Si", 1.74, -2.25, -1.8], ["O", 0.74, 1.75, 2.91]], "0, not settled": [["O", 0.86, 0.51, 1.53], ["O", 1.49, 0.67, -0.87], ["O", 0.75, -1.83, 0.12], ["O", -1.88, 0.75, -0.53], ["O", -1.98, -0.98, 1.23], ["O", 2.18, -1.71, 0.44], ["O", -0.73, -1.77, -2.17], ["Si", 0.4, -2.62, -1.33], ["Si", -2.99, -0.07, 0.35], ["Si", 0.67, 1.93, 2.25], ["Si", -2.04, 2.12, -1.42], ["O", 0.15, 3.05, 1.2], ["Si", 2.51, 1.8, -1.36], ["O", -0.9, 2.2, -2.53], ["Si", -2.21, -2.29, 2.17], ["O", -0.41, 1.73, 3.46]], "-1, not settled": [["O", -1.1, 0.71, 1.13], ["O", 1.1, 0.13, -1.37], ["O", 0.81, -1.51, 0.78], ["O", -0.48, -2.05, 0.26], ["Si", 1.71, 1.52, -1.65], ["Si", -0.81, 1.84, 2.16], ["O", -1.6, 1.4, -2.18], ["Si", -0.66, -2.75, -1.28], ["O", 1.77, 2.57, -0.36], ["O", 0.72, 2.05, 2.73], ["Si", 1.42, -2.57, 1.93], ["O", -1.76, -2.07, -2.3], ["O", 0.75, -2.85, -2.01], ["O", 0.83, 2.33, -2.81], ["Si", -3.07, 1.52, -1.54], ["O", -3.67, 0.13, -0.95]], "-2, not settled": [["O", 0.95, -0.53, 1.45], ["O", -1.2, 1.33, 0.36], ["O", 0.93, 0.23, -1.58], ["O", -1.16, -1.5, -0.63], ["Si", 1.47, 1.64, -1.92], ["Si", -1.05, 2.21, 1.62], ["Si", 1.49, -1.93, 1.78], ["O", 1.57, 2.78, -0.72], ["Si", -1.01, -2.53, -1.88], ["O", 0.44, 2.43, 2.31], ["O", 1.52, -3.03, 0.54], ["O", -1.93, 1.77, -2.49], ["O", -1.9, -2.09, 2.31], ["O", 0.46, -2.69, -2.51], ["O", -1.94, 1.71, 2.94], ["O", 0.59, 2.4, -3.1]], "-3, not settled": [["O", -1.06, -1.48, -0.42], ["O", -1.06, 1.49, 0.42], ["O", 1.12, -0.34, 1.51], ["O", 1.12, 0.34, -1.51], ["Si", 1.66, 1.75, -1.82], ["Si", -0.88, -2.35, -1.68], ["Si", -0.88, 2.35, 1.68], ["Si", 1.66, -1.75, 1.83], ["O", 1.74, 2.86, -0.6], ["O", 1.74, -2.86, 0.6], ["O", 0.61, 2.54, 2.38], ["O", 0.61, -2.55, -2.37], ["O", -1.75, 1.94, -2.42], ["O", -1.75, -1.94, 2.42], ["O", -3.68, 0.72, -1.12], ["O", -3.68, -0.72, 1.13]]}}}, "notes": {"on all the methods": ["Charges from +3 to −3 were calculated, in a supercell of 72 atoms whose images lie 9.8 Å apart. There, at one mean-value k-point, away from Γ, VASP relaxed 135 defect structures with PBEsol, and then, with r²SCAN, the best at each charge that the defect held. A relaxation stops, often at its first step in the second functional, once it is predicted to gain under 4 meV more in the first or 8 meV in the second (16 after its first step), and that gain is counted. One that runs out of steps may have up to 50 meV left. The size correction (after Kumagai and Oba) uses a static permittivity of 4.4 to 4.6 by axis. Of the structures in PBEsol, 72 began from random distortions, at charges of +3, +2, +1, 0, −1 and −3, and 18 of these came to no usable end. Where PBEsol left other forms near the best there, the lowest few were relaxed in r²SCAN too. Last, 15 in PBEsol began from the best structure of a nearby charge. That stage found no clearly lower state that is counted. Since the first supercell's size can decide between close structures, two more of them, at a charge of 0, were relaxed in r²SCAN in a larger one too. No clearly lower state came of that. After all that, one more structure was supplied, since other runs of ours suggested a lower state or a further stable charge. At −1 there was one from an earlier pass of this study, which the present one had replaced or dropped. That one was relaxed in r²SCAN in the first supercell and, if it was sound there, in the larger one, which decides. That lowered r²SCAN's own state by 0.25 eV at −1. No such find was supplied at other charges, whose changes in the larger supercell stay as they were.", "At a charge of +3, +2 and +1 the larger supercell changed the energy by far more than is usual, so the two cells may have relaxed to different structures, and the energies and levels there are less sure.", "Only the nearest neighbours are listed, so longer bonds may be left out.", "Every value leaves out spin–orbit coupling, which in r²SCAN hardly changes the host's gap.", "The host was relaxed with its symmetry kept. On a coarser k-mesh that both codes took, VASP's gap with the supercell's PAW files differs from our DFT code's in HSE06 by −0.005 eV (−0.1%), and in DD-RSH-CAM by −0.001 eV (+0.0%).", "DD-RSH-CAM's share of exact exchange comes from the electronic permittivity in r²SCAN, and wasn't made self-consistent. Fitted to the screening in the random-phase approximation on r²SCAN's bands, its inverse range is 1.42 Å⁻¹.", "The search can still miss a lower structure. In 91 settled defects of a random sample, twelve further random starting structures at each charge that they held lowered the least energy at some Fermi level by over 0.1 eV in 11, in r²SCAN's first supercell. The median of those falls was 0.4 eV (17% of the gap), and the largest 1.9 eV. Counting unstable charges too, 27 of 424 states fell by over 0.1 eV. This record's values include no such further random structures.", "To scale any error here, 0.1 eV is 1.3% of this crystal's gap in HSE06. The tests and other runs of ours that the methods' notes cite mostly used earlier builds of the programs."], "on r²SCAN": ["Aligned by the mean electrostatic potential, HSE06's valence-band top lies 0.89 eV below r²SCAN's, and its conduction-band bottom 0.30 eV above r²SCAN's, whose gap is 6.60 eV with the supercell's settings. Unless it is said below, a deep level stays put while those edges move, so its depth changes by that edge's shift.", "With r²SCAN, VASP also relaxed the states that are stable or nearly so in a larger supercell, of 162 atoms whose images lie 13.8 Å apart, and corrected them likewise. That changed their energies by +1.03 eV at +3, +0.89 eV at +2, +0.64 eV at +1, −0.09 eV at 0, −0.24 eV at −1, +0.12 eV at −2 with the hole trapped and +0.19 eV at −3. The results include those changes, while the structures and the relaxation that follows a capture are the first cell's. Any other charge takes the change of the nearest one that was repeated without a trapped carrier. Counting from the valence-band top, the first cell alone gave (+3/+2) at 1.51 eV; (+2/0) at 2.20 eV; (0/−2) unsettled at 2.84 eV; (−2/−3) at 5.66 eV. Not all of that is settled. A still larger cell might move (+3/+2), (+2/0), (0/−1) and the formation energy by up to as much again, either way.", "The level (−1/−2) isn't settled, since if the localised hole comes out too deep, it comes out too near the valence band. The crossing (−1/−3) doesn't depend on that, and lies 4.38 eV above the valence-band top. At the level (−2/−3) the hole is localised on a single O (one with 1 Li and 1 Si neighbours). Its energy is taken from the orbital that it empties, in the distorted cell with that orbital filled, since r²SCAN would spread it out, and moves with the valence-band top from r²SCAN to HSE06.", "At a charge of −3, it has 4 O at 1.87 to 1.91 Å, where Si had 4 O at 1.61 Å. At a charge of −1, it has 3 O at 1.73 to 1.88 Å, where Si had 4 O at 1.61 Å (of which 1 O is now 2.12 Å away), and lies 0.6 Å off the site, and 2 O atoms have moved 0.8 to 0.9 Å off their sites, and two O have formed a bond of 1.49 Å. At a charge of 0, with one unpaired electron and 91% of the atoms' spin on two O, it has 4 O at 1.83 to 2.10 Å, where Si had 4 O at 1.61 Å (of which 1 O is now 2.81 Å away), and lies 1.5 Å off the site, and one O atom has moved 1.6 Å off its site, and two O have formed a bond of 1.48 Å. At a charge of +2, with one unpaired electron and 88% of the atoms' spin on two O, it has 4 O at 1.83 to 2.19 Å, where Si had 4 O at 1.61 Å (of which 2 O are now 3.10 Å away), and lies 2.1 Å off the site, and one O atom has moved 1.4 Å off its site, and two O have formed a bond of 1.20 Å. At a charge of +3, it has 4 O at 1.97 to 2.03 Å, where Si had 4 O at 1.61 Å (of which 2 O are now 2.66 Å away), and lies 2.4 Å off the site, and 2 O atoms have moved 1.2 to 1.5 Å towards the defect's site, and two O have formed a bond of 1.29 Å. At a charge of −2 the defect has the localised hole. 87% of its orbital is on one O. The O's bond to Si, of 1.54 Å, lengthens by 0.09 Å, and its bond to Li, of 1.87 Å, lengthens by 0.13 Å.", "At a charge of +1 it or the atoms near it can rearrange, but the best such structure that was found misses being stable by 0.24 eV where it comes nearest: it has 5 O at 1.94 to 2.10 Å, where Si had 4 O at 1.61 Å (of which 1 O is now 2.94 Å away), and lies 1.8 Å off the site, and 3 O atoms have moved 1.2 to 1.5 Å off their sites, and two O have formed a bond of 1.48 Å.", "At a charge of 0 the defect can capture an electron from the conduction-band bottom, which frees 4.93 eV. The atoms then move, by 15.6 amu^½ Å in mass-weighted distance, and give 1.75 eV to phonons, so the emission peaks at 3.19 eV. Of that relaxation, 0.39 eV is the correction for the cell's size, mostly for the ions' polarisation beyond it. The motion and its forces are only those within the cell. By the forces that set off that motion, the phonons' mean energy is 76 meV. That makes the band 0.86 eV wide at half its height in the cold, and 0.91 eV at 300 K. The two states' parabolas cross 1.5 eV up, which is the classical barrier to capture without light. Any error in HSE06's gap passes into these energies. Stiff modes rule the phonons' mean energy, and far softer ones the atoms' motion, so that Huang–Rhys factor can't be trusted. In our tests of an earlier version of this method in GaN, emission peaks were 0.15 to 0.9 eV too low, or 4 to 26% of its gap.", "At a charge of +1 at least one starting structure didn't settle, or moved atoms too far out for this cell, and is left out. At a charge of 0 even the tetrahedra far from the defect turn, though they keep their bonds, so the energy there depends more than usual on the cell's size.", "The closed shell at a charge of +1 came out unstable beside a stable open one, from whose structure it may not have been started. So a lower form or spin of it may have been missed, and its energy and levels aren't settled. By this method a hole also traps itself in the perfect crystal, by 0.68 eV, so no more than the rest of its depth binds it to the defect.", "These numbers aren't settled, and are only for information. The charges that came out stable are +3, +2, 0, −1, −2 and −3. With the Fermi level at the valence-band top, the formation energy came out at 5.67 eV at a charge of +1. Counted from the valence-band top, the runs put the level (+2/0) at 1.70 eV and the level (−1/−2) at 3.04 eV.", "O₂ is taken as no richer than at 1000 K and 1 bar, and all else is at 0 K. With the Fermi level less than 1.54 eV below the conduction-band bottom its energy is below zero, so it would form until it had pushed the Fermi level back.", "The size correction reaches 4.1 eV in the first supercell, so the energy at a charge of −3 is less sure. The charge −2 may not be stable, since its hole moves with a band edge that may lie far beyond HSE06's. The charge −1 is stable by only 0.09 eV, which is within this method's error, so it may not be stable at all. HSE06 often makes so wide a gap too narrow, by a few tenths of an eV or, in the widest, by over 2 eV, so levels may lie further from one edge or both than is given, and one just inside the true gap may be missed. The edges' error also passes into the formation energies of charged states, and of those with a shallow or localised carrier.", "At a charge of +3, some of the holes are in a bond between the host's own O atoms. In r²SCAN the lowest such bond that we found in the perfect crystal, calculated likewise, has its own level (+2/0) 1.00 eV below the valence-band top. The perfect crystal wasn't tried with several such bonds, which may attract each other, so a level at which a second one forms may still be the host's.", "The chemical potentials rest on energies at 0 K in r²SCAN, by our DFT code, of the elements, the host and any competing phases, each relaxed within its symmetry and searched for lower magnetic states in small cells. Those phases were picked from lists of known and predicted crystals by earlier calculations and learned potentials' estimates, so one may have been missed. Unmeasured cells that seem to be only the host with a little of the guest weren't counted.", "Between the charges +3 and +2 this Li's Bader charge changes by only 0.01 e, so the carriers that make that difference probably lie mostly on the host's atoms.", "Between the charges +2 and 0 this Li's Bader charge changes by only 0.01 e, so the carriers that make that difference probably lie mostly on the host's atoms.", "Between the charges 0 and −1 this Li's Bader charge changes by only 0.01 e, so the carriers that make that difference probably lie mostly on the host's atoms.", "Between the charges −1 and −3 this Li's Bader charge changes by only 0.01 e, so the carriers that make that difference probably lie mostly on the host's atoms.", "At a charge of +2 and +3 it has moved so far that it is really an interstitial beside a vacancy.", "This Li has no valence electron left to give once the defect's charge is −3, so at −1 and +3 the further holes are on the host's atoms."], "on HSE06": ["Our DFT code then relaxed the perfect cell and 15 of the defect's structures in HSE06, on the same lattice. The perfect cell's atoms moved by up to 0.01 Å, which gained 0.03 eV, and the defect's structures were given the same moves beforehand. The valence-band top and the gap of 7.82 eV are HSE06's by our DFT code for the crystal's own cell, whose atoms were relaxed likewise, but on a k-mesh and with its symmetry kept. That widened the gap by 0.03 eV.", "The study in r²SCAN has these doubts. The closed shell at a charge of +1 came out unstable beside a stable open one, from whose structure it may not have been started. So a lower form or spin of it may have been missed, and its energy and levels aren't settled. By this method a hole also traps itself in the perfect crystal, by 0.68 eV, so no more than the rest of its depth binds it to the defect. But for a further hole, the hybrid started only from what was supplied, and from that study's structures and what those became in the other hybrid, so a level beside a charge of +1 isn't settled here either.", "At each structure's end our DFT code searched for a lower electronic state, with the net spin free. The atoms were held in that search, so it can miss a state that is lower only once they have moved. For the states that count it found none more than 0.03 eV lower.", "At a charge of +2 the defect was also relaxed from the structure and spin that it first had in DD-RSH-CAM, which gave the state that counts, whose gain on relaxing is from there. At a charge of +1 the defect was also relaxed from the structure and spin that it first had in DD-RSH-CAM, which gave no clearly lower state that it holds tightly. At a charge of 0 the defect was also relaxed from the structure and spin that it first had in DD-RSH-CAM, which gave the state that counts, whose gain on relaxing is from there. At a charge of −2 the defect was also relaxed from the structure and spin that it first had in DD-RSH-CAM, which gave no clearly lower state that it holds tightly. At a charge of −1 the defect was also relaxed from this hybrid's state at a charge of −2, with a further hole put on another O nearby, which gave no clearly lower state with that hole trapped. At a charge of +1 the defect was also relaxed from this hybrid's state at a charge of 0, with a further hole put on another O nearby, which gave the state that counts, whose gain on relaxing is from there. It takes the larger supercell's change at 0, whatever is said of its own charge. Last, this hybrid relaxed the defect straight from each supplied structure. At −1 that gave the state that counts, whose gain on relaxing is from there.", "With r²SCAN, VASP also relaxed the states that are stable or nearly so in a larger supercell, of 162 atoms whose images lie 13.8 Å apart, and corrected them likewise. That changed their energies by +1.03 eV at +3, +0.89 eV at +2, +0.64 eV at +1, −0.09 eV at 0, −0.24 eV at −1, +0.12 eV at −2 and +0.19 eV at −3. HSE06 wasn't run in that cell, and its energies at those charges are given the same changes. A still larger cell might move a level by up to as much again, either way. Any other charge takes the change of the nearest one that was repeated without a trapped carrier. Where its own hole is spread and not trapped, that state takes the change of the one without it.", "As the Fermi level rises through the gap, the defect's charge seems to go from +3 to +2, then +1, then 0, then −1, then −2, then −3. (+3/+2) lies 1.62 eV above the valence-band top and 6.21 eV below the conduction-band bottom. (+2/+1) isn't settled, and came out 1.66 eV above the valence-band top and 6.16 eV below the conduction-band bottom. (+1/0) isn't settled, and came out 1.81 eV above the valence-band top and 6.01 eV below the conduction-band bottom. (0/−1) lies 2.73 eV above the valence-band top and 5.09 eV below the conduction-band bottom. (−1/−2) lies 4.30 eV above the valence-band top and 3.52 eV below the conduction-band bottom. (−2/−3) lies 4.61 eV above the valence-band top and 3.22 eV below the conduction-band bottom.", "Counting from the valence-band top, the study from r²SCAN's energies, in HSE06's gap of 7.79 eV on r²SCAN's structure, has (+3/+2) at 1.37 eV; (+2/0) at 1.70 eV; (0/−1) at 2.86 eV; (−1/−2) unsettled at 3.04 eV; (−2/−3) at 5.73 eV. That study's energy at a charge of −2 isn't plain r²SCAN's, whose self-interaction tends to spread a carrier. The trapped hole's energy is taken from its orbital, as calculated in the same structure without that carrier. Not all of that study's levels are settled.", "At a charge of −3, it has 4 O at 1.87 to 1.90 Å, where Si had 4 O at 1.61 Å. At a charge of −2, with one unpaired electron and 88% of the atoms' spin on two O, it has 4 O at 1.78 to 1.93 Å, where Si had 4 O at 1.61 Å, and lies 0.4 Å off the site. At a charge of −1, it has 3 O at 1.73 to 1.88 Å, where Si had 4 O at 1.61 Å (of which 1 O is now 2.11 Å away), and lies 0.6 Å off the site, and 2 O atoms have moved 0.8 to 0.9 Å off their sites, and two O have formed a bond of 1.46 Å. At a charge of 0, with one unpaired electron and 90% of the atoms' spin on two O, it has 4 O at 1.80 to 2.04 Å, where Si had 4 O at 1.61 Å (of which 1 O is now 2.75 Å away), and lies 1.5 Å off the site, and one O atom has moved 1.4 Å off its site, and two O have formed a bond of 1.44 Å. At a charge of +1, with two unpaired electrons and 84% of the atoms' spin on two O, it has 4 O at 1.91 to 2.01 Å, where Si had 4 O at 1.61 Å (of which 1 O is now 2.61 Å away), and lies 1.5 Å off the site, and 3 O atoms have moved 1.0 to 1.3 Å off their sites, and two O have formed a bond of 1.45 Å.", "The defect's own relaxation in HSE06 gained 0.10 eV at +3, 1.20 eV at +2, 1.53 eV at +1, 0.54 eV at 0, 0.02 eV at −1, 0.19 eV at −2 and 0.01 eV at −3. With self-interaction taken out, the study in r²SCAN traps a hole 5.73 eV from the valence-band top, at a charge of −2. Methods can differ by half an eV or more on such a carrier, even on one structure.", "At a charge of −2 the defect can capture a hole from the valence-band top, which frees 4.30 eV. Its luminescence isn't settled, since in one parabola the forces would account for under half of the relaxation within the cell (as where a bond forms or breaks, or more rarely where one k-point sets the two states' unlike orientations apart in energy). The atoms then move, by 10.6 amu^½ Å in mass-weighted distance. Any error in HSE06's gap passes into these energies.", "At a charge of +1 at least one starting structure didn't settle, or moved atoms too far out for this cell, and is left out. At a charge of +1 and 0 even the tetrahedra far from the defect turn, though they keep their bonds, so the energy there depends more than usual on the cell's size.", "HSE06 often makes so wide a gap too narrow, by a few tenths of an eV or, in the widest, by over 2 eV, so levels may lie further from one edge or both than is given, and one just inside the true gap may be missed.", "The search can miss holes that are trapped on separate anions, and the hybrid was given a further start for them only where its notes say so, on one choice of atoms. So a state with several holes may lie lower than any here, by some tenths of an eV or more, which would move or add levels on the valence band's side.", "At a charge of +3, some of the holes are in a bond between the host's own O atoms. In HSE06 the lowest such bond that we found in the perfect crystal, calculated likewise, has its own level (+2/0) 0.93 eV below the valence-band top. The perfect crystal wasn't tried with several such bonds, which may attract each other, so a level at which a second one forms may still be the host's.", "A further hole began with its spin parallel to the others. ", "This Li has no valence electron left to give once the defect's charge is −3, so at −1 the further holes are on the host's atoms."], "on DD-RSH-CAM": ["Our DFT code then relaxed the perfect cell and 15 of the defect's structures in DD-RSH-CAM, on the same lattice. The perfect cell's atoms moved by up to 0.10 Å, which gained 1.05 eV, and the defect's structures were given the same moves beforehand. The valence-band top and the gap of 10.96 eV are DD-RSH-CAM's by our DFT code for the crystal's own cell, whose atoms were relaxed likewise, but on a k-mesh and with its symmetry kept. That widened the gap by 0.13 eV. DD-RSH-CAM's share of exact exchange falls from 100% at short range to 42% at long range, which is the inverse of the crystal's electronic permittivity, and is half way between at 0.3 Å.", "The study in r²SCAN has these doubts. The closed shell at a charge of +1 came out unstable beside a stable open one, from whose structure it may not have been started. So a lower form or spin of it may have been missed, and its energy and levels aren't settled. By this method a hole also traps itself in the perfect crystal, by 0.68 eV, so no more than the rest of its depth binds it to the defect. But for a further hole, the hybrid started only from what was supplied, and from that study's structures and what those became in the other hybrid, so a level beside a charge of +1 isn't settled here either.", "At each structure's end our DFT code searched for a lower electronic state, with the net spin free. The atoms were held in that search, so it can miss a state that is lower only once they have moved. For the states that count it found none more than 0.03 eV lower.", "At a charge of +2 the defect was also relaxed from the structure and spin that it first had in HSE06, which gave no clearly lower state that it holds tightly. At a charge of +1 the defect was also relaxed from the structure and spin that it first had in HSE06, which gave no clearly lower state that it holds tightly. At a charge of 0 the defect was also relaxed from the structure and spin that it first had in HSE06, which gave no clearly lower state that it holds tightly. At a charge of −2 the defect was also relaxed from the structure and spin that it first had in HSE06, which gave no clearly lower state that it holds tightly. At a charge of −1 the defect was also relaxed from this hybrid's state at a charge of −2, with a further hole put on another O nearby, which gave a lower state than it had until then. At a charge of 0 the defect was also relaxed from this hybrid's state at a charge of −1, with a further hole put on another O nearby, which gave no clearly lower state with that hole trapped. Last, this hybrid relaxed the defect straight from each supplied structure. At −1 that gave the state that counts, whose gain on relaxing is from there.", "With r²SCAN, VASP also relaxed the states that are stable or nearly so in a larger supercell, of 162 atoms whose images lie 13.8 Å apart, and corrected them likewise. That changed their energies by +1.03 eV at +3, +0.89 eV at +2, +0.64 eV at +1, −0.09 eV at 0, −0.24 eV at −1, +0.12 eV at −2 and +0.19 eV at −3. DD-RSH-CAM wasn't run in that cell, and its energies at those charges are given the same changes. A still larger cell might move a level by up to as much again, either way. Any other charge takes the change of the nearest one that was repeated without a trapped carrier. Where its own hole is spread and not trapped, that state takes the change of the one without it. But the hybrid's state takes +0.12 eV at −1 instead, which is r²SCAN's change for another of its structures or spins.", "As the Fermi level rises through the gap, the defect's charge seems to go from +3 to +2, then 0, then −1, then −2, then −3. (+3/+2) lies 3.32 eV above the valence-band top and 7.64 eV below the conduction-band bottom. (+2/0) isn't settled, and came out 3.79 eV above the valence-band top and 7.17 eV below the conduction-band bottom.", "Counting from the valence-band top, the study from r²SCAN's energies, in HSE06's gap of 7.8 eV, has (+3/+2) at 1.37 eV; (+2/0) at 1.70 eV; (0/−1) at 2.86 eV; (−1/−2) unsettled at 3.04 eV; (−2/−3) at 5.73 eV. That puts (+3/+2) 6.42 eV, (+2/0) 6.09 eV, (0/−1) 4.93 eV and (−2/−3) 2.07 eV below HSE06's conduction-band bottom. That study's energy at a charge of −2 isn't plain r²SCAN's, whose self-interaction tends to spread a carrier. The trapped hole's energy is taken from its orbital, as calculated in the same structure without that carrier. Not all of that study's levels are settled.", "At a charge of −3, it has 4 O at 1.85 to 1.88 Å, where Si had 4 O at 1.59 Å. At a charge of −2, with one unpaired electron and 89% of the atoms' spin on one O, it has 4 O at 1.79 to 2.05 Å, where Si had 4 O at 1.59 Å, and lies 0.4 Å off the site. At a charge of −1, it has 4 O at 1.73 to 1.95 Å, where Si had 4 O at 1.59 Å, and one O atom has moved 1.3 Å off its site, and two O have formed a bond of 1.41 Å. At a charge of 0, with one unpaired electron and 89% of the atoms' spin on one O, it has 3 O at 1.72 to 1.97 Å, where Si had 4 O at 1.59 Å (of which 1 O is now 2.59 Å away), and lies 1.3 Å off the site, and one O atom has moved 1.3 Å off its site, and two O have formed a bond of 1.41 Å. At a charge of +2, with one unpaired electron and 96% of the atoms' spin on three O, it has 2 O at 1.72 to 1.92 Å, where Si had 4 O at 1.59 Å (of which 2 O are now 3.42 to 3.52 Å away), and lies 2.1 Å off the site, and 2 Si atoms have moved 1.4 to 1.5 Å away from the defect's site, and two O have formed a bond of 1.16 Å.", "At a charge of +1 it can rearrange, but the best such structure that was found misses being stable by 0.46 eV where it comes nearest: it has 5 O at 1.92 to 2.22 Å, where Si had 4 O at 1.59 Å (of which 1 O is now 2.85 Å away), and lies 1.8 Å off the site, and 2 O atoms have moved 1.3 Å off their sites, and two O have formed a bond of 1.41 Å.", "The defect's own relaxation in DD-RSH-CAM gained 1.36 eV at +3, 1.83 eV at +2, 1.36 eV at +1, 1.41 eV at 0, 0.37 eV at −1, 0.75 eV at −2 and 0.10 eV at −3. With self-interaction taken out, the study in r²SCAN traps a hole 5.73 eV from the valence-band top, at a charge of −2. Methods can differ by half an eV or more on such a carrier, even on one structure.", "Its luminescence isn't settled, since the larger supercell changed its two charges' energies unequally, and gave no relaxation energy that applies to it. The atoms then move, by 9.3 amu^½ Å in mass-weighted distance. Any error in DD-RSH-CAM's gap passes into these energies.", "At a charge of +1 at least one starting structure didn't settle, or moved atoms too far out for this cell, and is left out. At a charge of 0 and −1 even the tetrahedra far from the defect turn, though they keep their bonds, so the energy there depends more than usual on the cell's size.", "In our tests on oxides of Zn, Cd or main-group metals, DD-RSH-CAM's gap was usually wider than the measured one, in nine of them by 0.7 eV on average. So this gap may be too wide, and levels may lie nearer one edge or both than is given.", "The search can miss holes that are trapped on separate anions, and the hybrid was given a further start for them only where its notes say so, on one choice of atoms. So a state with several holes may lie lower than any here, by some tenths of an eV or more, which would move or add levels on the valence band's side.", "At a charge of +3, some of the holes are in a bond between the host's own O atoms. We have no sound result for such a bond in the perfect crystal, which may form it as readily, so a level at which it forms may be the host's rather than the guest's.", "At a charge of +2 it has moved so far that it is really an interstitial beside a vacancy.", "This Li has no valence electron left to give once the defect's charge is −3, so at −1 the further holes are on the host's atoms."]}, "run_times": ["HSE06 single point, with a search for lower states, in our DFT code, 2 runs (72 atoms): 12 to 15 s each on one H200.", "HSE06 relaxation, with a search for lower states, in our DFT code, 13 runs (72 atoms): 12 to 38 s each on one H200.", "HSE06 band edges of the host in our DFT code (9 atoms): 10 s on 16 vCPUs (AMD EPYC).", "HSE06 relaxation of the host's own cell in our DFT code (9 atoms): 19 s on 8 vCPUs (AMD EPYC).", "HSE06 band edges of the host in our DFT code (9 atoms): 29 s on 8 vCPUs (Intel Xeon).", "HSE06 relaxation, with a search for lower states, in our DFT code (72 atoms): 34 s on one H100.", "DD-RSH-CAM single point, with a search for lower states, in our DFT code (72 atoms): 22 s on one H200.", "DD-RSH-CAM relaxation, with a search for lower states, in our DFT code, 14 runs (72 atoms): 17 to 73 s each on one H200.", "DD-RSH-CAM band edges of the host in our DFT code (9 atoms): 22 s on 16 vCPUs (AMD EPYC).", "DD-RSH-CAM relaxation of the host's own cell in our DFT code (9 atoms): 56 s on 8 vCPUs (AMD EPYC).", "DD-RSH-CAM band edges of the host in our DFT code (9 atoms): 30 s on 8 vCPUs (AMD EPYC).", "HSE06 relaxation, with a search for lower states, in our DFT code, 4 runs (72 atoms): 174 to 3,201 s each on 8 vCPUs (AMD EPYC, Intel Xeon).", "DD-RSH-CAM relaxation, with a search for lower states, in our DFT code, 4 runs (72 atoms): 1,034 to 6,968 s each on 8 vCPUs (AMD EPYC, Intel Xeon).", "DD-RSH-CAM single point, with a search for lower states, in our DFT code (72 atoms): 227 s on 8 vCPUs (Intel Xeon).", "HSE06 single point of a reference in our DFT code, 2 runs (1 to 2 atoms): 10 to 11 s each on 8 vCPUs (AMD EPYC).", "r²SCAN single point, with a search for lower states, in our DFT code, 7 runs (72 atoms): 33 to 81 s each on 8 vCPUs (AMD EPYC, Intel Xeon).", "r²SCAN single point of a reference in our DFT code, 2 runs (1 to 2 atoms): 3 s each on 8 vCPUs (AMD EPYC).", "G₀W₀ of the host in our DFT code (9 atoms): 6 s on 16 vCPUs (AMD EPYC).", "G₀W₀ of a doped supercell in our DFT code, 3 runs (72 atoms): 30 to 103 s each on 16 vCPUs (AMD EPYC, Intel Xeon)."]}